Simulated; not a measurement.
{"formula": "Ba8PdPt3", "space_group": "R-3m", "property": "optical response and colour of a metal", "method": {"name": "r²SCAN+rVV10", "program": "dft", "known_error": "In our tests on 21 metals, its reflectance near 633 nm missed the measured one by 4 percentage points in the median, but by 19 to 28 in copper, TiN and AuAl₂, and in an earlier test by 38 in VN."}, "notes": ["The spectrum is that of independent particles, without local fields or spin–orbit coupling. The free electrons' damping isn't calculated, but taken as 0.1 eV. The transitions between bands are smeared by 0.1 eV, and their lifetimes, which would smooth peaks and dips, are left out.", "A reflectance is a flat surface's at normal incidence, and the colour is that of its mirror reflection in daylight. They and ε are means over polarisations. The film is free-standing and has that mean ε, and the sunlight is AM1.5G. The sphere is far smaller than the wavelength, and a value for a range is a mean over photon energy. The dip is the lowest clear local minimum from 390 to 750 nm, and its place is only rough.", "Local fields would change ε most for light polarised perpendicular to its layers.", "The lowest plasmon is taken as the first energy at which ε₁ rises through zero with an ε₂ under 2, or under 5 if that zero is sharp. The strongest peak of energy loss can lie far higher."], "values": {"unscreened_plasma_energy_of_free_electrons_eV": 2.51, "polarisation_of_plasmon_and_onset": "along c", "lowest_plasmon_eV": 2.63, "interband_onset_eV": null, "width_of_clear_window_above_plasmon_eV": 0.0, "reflectance_percent": {"450 nm": 24, "550 nm": 42, "633 nm": 40, "650 nm": 42}, "permittivity_at_633_nm": {"ε1": -0.78, "ε2": 7.2}, "dip_in_reflectance": {"wavelength_nm": 420, "reflectance_percent": 17}, "interband_ε2": {"0.5 eV": 36, "0.75 eV": 22, "1 eV": 17, "1.25 eV": 13, "1.5 eV": 12, "2 eV": 7.0, "3 eV": 3.6, "5 eV": 3.9}, "plasmonic_quality_−ε1/ε2_at_633_nm": 0.11, "colour_CIELAB": {"L*": 70, "a*": -12, "b*": 19, "C*": 22}, "sunlight_absorbed_by_an_opaque_piece_percent": 55, "daylight_through_a_10_nm_film_percent": 50, "width_of_hyperbolic_range_eV": 0.0, "absorption_of_a_small_sphere_in_water_um2_per_um3": {"400 to 700 nm": 32, "700 to 1350 nm": 12}, "mean_interband_ε2_from_800_to_2500_nm": 18}, "structure": {"cell": {"a": 9.119, "c": 22.232}, "sites": [["Ba", "6c", 0, 0, 0.2577], ["Ba", "18h", 0.1649, 0.8351, 0.5911], ["Pd", "3a", 0, 0, 0], ["Pt", "9e", 0.5, 0, 0]], "relaxed_in": "r²SCAN+rVV10", "starting_structure": "a calculated one from the Alexandria database"}, "ground_state": {"method": "r²SCAN+rVV10", "program": "dft", "energy_above_hull_meV_per_atom": 1, "magnetic_order": "none"}, "notes_on_the_results": {"notes": ["The plasmon is given for light polarised along c, since no other principal axis has a lower one. With the transitions between bands, the lowest plasmon lies at 2.63 eV, where that polarisation's ε₁ rises through zero and ε₂, with the free electrons' part, is 2.3. With such a loss a zero counts only if its width is under a fifth of its energy, and this one's width is 0.43 eV. By axis, the lowest plasmons are: 2.80 eV (a zero at 1.96 eV is too damped) across c and 2.63 eV along c.", "Up to 8 eV, the mean ε₂ of the transitions between bands has a local peak of 6.4 at 4.0 eV. For light polarised along c, the ε₂ of the transitions between bands is already over 1 at 0.3 eV, the lowest energy that is looked at, so no onset is given. It is over 1 at the plasmon, so no clear window, in which it would stay under 1, opens there.", "At 633 nm, depending on the polarisation, it reflects 37% across c and 44% along c, a contrast of 7 points.", "Between 0.5 and 5 eV, a small sphere of it in water absorbs with its most prominent peak at 2.60 eV, where its cross-section for each volume is 48 μm² per μm³ and ε is −2.0 + 4.9i for the polarisation that absorbs most. By 5 eV that cross-section has risen further, to 105. The sphere's plasmon needs ε₁ near −3.5 and a small ε₂.", "From 1.97 eV to 2.25 eV, ε₁ is negative for one polarisation and positive for another, and that is the widest of several such stretches. But to count as hyperbolic it has to be larger in size than ε₂ in both, and no such range is 0.05 eV wide. Within that stretch it comes nearest at 2.12 eV, where ε is 1.3 + 8.4i across c and −2.0 + 6.1i along c."]}, "run_times": {"this_property": ["r²SCAN+rVV10 single point with independent-particle optics (12 atoms, 5×5×5 k-mesh, 275 bands, k·p interpolation between the k-points): 3.4 min on 4 vCPUs (AMD EPYC)."]}}